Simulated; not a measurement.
{"material": "CaAu₅ on ZnSe(001)", "family": "metallic compounds on III–V and II–VI semiconductors", "design": {"semiconductor": "ZnSe", "face": "(001)", "contact": "CaAu5"}, "name": "CaAu₅ on ZnSe(001)", "semiconductor": "ZnSe", "semiconductor_face": "(001)", "contact": "CaAu5", "contact_structure": "relaxed from COD 1510549", "contact_space_group": "F-43m", "spin": "none, so any magnetic order is left out", "terminating_element": null, "segregated_element": null, "method": "Periodic cells of alternating semiconductor and contact, each with two interfaces and its own orientation of the contact, which takes the strain. The learned potential PET-MAD chose each cell's endings and arrangement. Our DFT code then relaxed all but the semiconductor's middle in r²SCAN (PAW, 480 eV). A barrier joins r²SCAN's Fermi level to the bulk's HSE06 band edges through the electrostatic potential in that middle, with spin–orbit coupling in the valence edge. It and the interface energy are means of the cell's two interfaces. The interface energy is against the bulk semiconductor and the strained contact, whose strain energy is the learned potential's, at the chemical potentials given, which are in the middle of any range that is left free, and against the pure element for any added atoms. That with no reservoir has each cell at the potentials that favour it least, of those that the two crystals allow. A relaxation has settled once its forces are under 0.12 eV/Å and the next step promises under 0.03 eV, or once they are under 0.35 eV/Å and two steps have gained under 0.03 eV.", "check_against_measurements": {"summary": "This method failed its comparison with measurements on such contacts. Against 47 published barriers of cleanly laid contacts on III–V crystals, nearly all pure metals and two on an antimony-covered face, it was 0.30 eV off (root mean square), and 0.19 eV too low on average. The difference between two contacts on one crystal was 0.22 eV off, which is worse than the 0.17 eV of predicting none, though the difference between two semiconductors under one metal did beat that. These compounds, the ordered alloys and interface energies are unchecked. So these values are this method's, and aren't known to be a real contact's.", "properties": {}}, "notes": ["every interface is clean and at 0 K; the search lets the outer 3 to 4 Å of each crystal mix, which for a reactive metal can take up most or all of the contact, as that may be only 11 Å thick", "the search is short and can miss the lowest arrangement, and the barriers have no image lowering or band bending", "the k-mesh is shifted to leave out the zone's centre, so states at a band's very edge aren't sampled; a negative barrier means that the Fermi level lies in the band, and its size is rough", "VASP supplied the band edges' small steps from the k-mesh to the true extrema, and the spin–orbit shift", "the comparison with measurements above has no II–VI crystal; in a separate one, electron barriers on ZnS, ZnTe and CdTe were nearly 0.4 eV too low"], "caution": "Some of these results are doubtful; see the notes after them.", "electron_barrier_eV": 0.4, "hole_barrier_eV": 1.89, "hse06_band_gap_eV": 2.29, "interface_energy_J_per_m2": -0.39, "interface_energy_with_no_reservoir_J_per_m2": 0.87, "values_are": "means over the cells", "cells_without_a_result": 0, "barrier_standard_error_eV": 0.2, "barrier_standard_error_is": "from these cells' scatter", "chemical_potentials_against_the_elements_eV": {"Zn": -0.85, "Se": -0.85, "Ca": -1.34, "Au": -0.27}, "cells": [{"contact_face": "(111)", "contact_strains_percent": [2.8, -1.1], "area_angstrom2": 80.3, "formula": "Au44Ca15Se45Zn40", "electron_barrier_eV": 0.2, "hole_barrier_eV": 2.09, "interface_energy_J_per_m2": -0.4, "rough_electron_barriers_at_the_semiconductors_upper_and_lower_faces_from_the_field_in_its_middle_eV": [-0.12, 0.52], "k_mesh": [6, 2, 1], "largest_force_eV_per_angstrom": 0.046, "relaxation_settled": true, "thickest_mixed_layer_angstrom": 0.0, "contact_atoms": 59, "contact_atoms_over_3.6_angstrom_from_the_semiconductors": 46, "structure_from_the_learned_potential": {"lattice_angstrom": [[4.007, 4.007, 0.0], [-12.022, 8.015, 0.0], [7.653, -3.03, 40.127]], "species": ["Au", "Au", "Au", "Au", "Au", "Au", "Au", "Au", "Au", "Au", "Au", "Au", "Au", "Au", "Ca", "Ca", "Ca", "Ca", "Se", "Se", "Se", "Se", "Se", "Zn", "Zn", "Zn", "Zn", "Zn", "Se", "Se", "Se", "Se", "Se", "Zn", "Zn", "Zn", "Zn", "Zn", "Se", "Se", "Se", "Se", "Se", "Zn", "Zn", "Zn", "Zn", "Zn", "Se", "Se", "Se", "Se", "Se", "Zn", "Zn", "Zn", "Zn", "Zn", "Se", "Se", "Se", "Se", "Se", "Zn", "Zn", "Zn", "Zn", "Zn", "Se", "Se", "Se", "Se", "Se", "Zn", "Zn", "Zn", "Zn", "Zn", "Se", "Se", "Se", "Se", "Se", "Zn", "Zn", "Zn", "Zn", "Zn", "Se", "Se", "Se", "Se", "Se", "Zn", "Zn", "Zn", "Zn", "Zn", "Se", "Se", "Se", "Se", "Se", "Ca", "Ca", "Ca", "Ca", "Ca", "Au", "Au", "Au", "Au", "Au", "Au", "Au", "Au", "Au", "Au", "Au", "Au", "Au", "Au", "Au", "Ca", "Ca", "Ca", "Au", "Au", "Au", "Au", "Au", "Au", "Au", "Au", "Au", "Au", "Au", "Au", "Au", "Au", "Au", "Ca", "Ca", "Ca"], "cartesian_positions_angstrom": [[-7.364, 6.446, -16.675], [-8.523, 10.858, -16.853], [-2.022, 5.287, -15.533], [-10.757, 9.889, -15.367], [-5.473, 8.392, -15.76], [-2.737, 7.946, -15.692], [-0.003, 7.315, -15.518], [-1.364, 2.623, -15.809], [-8.251, 8.7, -15.076], [-6.412, 10.885, -14.98], [0.54, 4.647, -14.562], [-4.701, 5.932, -14.601], [-7.791, 6.018, -14.016], [-8.841, 12.176, -14.476], [-1.931, 3.66, -12.857], [-10.109, 8.29, -12.483], [-6.019, 8.126, -12.644], [-1.95, 7.852, -12.688], [-0.074, 5.929, -11.502], [-4.013, 5.966, -11.508], [-0.033, 2.043, -11.381], [-7.949, 10.08, -11.435], [-7.983, 6.019, -11.365], [-2.034, 1.894, -9.981], [1.971, 2.19, -9.947], [-1.978, 5.95, -9.915], [-6.116, 10.035, -9.813], [-5.91, 5.987, -9.875], [-2.035, 3.948, -8.552], [-9.995, 8.095, -8.555], [-2.002, 7.98, -8.525], [-5.986, 7.998, -8.498], [1.997, 4.043, -8.437], [-0.05, 4.001, -7.086], [-11.983, 8.039, -7.084], [-3.998, 3.993, -7.088], [-8.022, 8.02, -7.086], [-3.984, 8.013, -7.061], [0.001, 2.01, -5.666], [-8.014, 6.017, -5.681], [-8.006, 10.028, -5.688], [-0.009, 6.004, -5.676], [-4.008, 6.0, -5.68], [-6.011, 10.018, -4.25], [-2.004, 6.011, -4.25], [-6.011, 6.011, -4.25], [2.004, 2.004, -4.25], [-2.004, 2.004, -4.25], [-10.018, 8.014, -2.834], [-2.004, 8.014, -2.834], [-6.011, 8.014, -2.834], [2.004, 4.007, -2.834], [-2.004, 4.007, -2.834], [-4.007, 8.014, -1.417], [0.0, 4.007, -1.417], [-4.007, 4.007, -1.417], [-8.014, 8.014, -1.417], [0.0, 0.0, -1.417], [-8.014, 6.011, 0.0], [0.0, 6.011, 0.0], [-4.007, 6.011, 0.0], [-8.014, 10.018, 0.0], [0.0, 2.004, 0.0], [-2.004, 6.011, 1.417], [2.004, 2.004, 1.417], [-2.004, 2.004, 1.417], [-6.011, 6.011, 1.417], [-6.011, 10.018, 1.417], [-2.004, 8.014, 2.834], [2.004, 4.007, 2.834], [-2.004, 4.007, 2.834], [-6.011, 8.014, 2.834], [-10.018, 8.014, 2.834], [0.0, 4.007, 4.25], [-8.014, 8.014, 4.25], [0.0, 0.0, 4.25], [-4.007, 4.007, 4.25], [-4.007, 8.014, 4.25], [0.01, 6.01, 5.691], [-8.011, 10.016, 5.686], [0.013, 2.004, 5.689], [-4.027, 6.014, 5.694], [-8.031, 6.009, 5.695], [-2.008, 6.014, 7.048], [-1.985, 1.966, 7.074], [-6.035, 6.05, 7.084], [-6.024, 10.019, 7.096], [-10.003, 10.01, 7.085], [-1.977, 4.004, 8.485], [-2.044, 8.019, 8.502], [-10.019, 8.013, 8.538], [2.084, 3.988, 8.538], [-6.092, 8.026, 8.567], [0.056, 3.905, 9.827], [-4.009, 3.996, 9.774], [-4.062, 8.087, 9.858], [-7.938, 11.993, 10.004], [-8.109, 8.067, 10.014], [0.009, 2.024, 11.477], [0.024, 5.977, 11.37], [-4.029, 6.009, 11.405], [-8.036, 5.988, 11.529], [-8.012, 10.034, 11.592], [1.994, 3.996, 12.721], [-5.953, 3.919, 12.454], [-2.025, 4.012, 12.417], [-6.039, 7.994, 12.646], [-9.964, 7.821, 13.699], [-3.973, 3.824, 14.903], [-7.947, 9.8, 15.165], [-0.522, 0.48, 15.273], [-6.648, 4.478, 15.212], [1.399, 2.484, 15.27], [-5.313, 9.165, 15.304], [-1.933, 5.851, 14.922], [-7.284, 7.171, 15.284], [-1.25, 3.098, 15.077], [-4.635, 6.65, 16.954], [1.04, 5.14, 16.94], [-9.94, 7.821, 17.049], [-7.745, 5.613, 17.558], [-2.444, 4.345, 17.208], [3.018, 2.908, 17.55], [-5.422, 3.426, 17.743], [-0.044, 2.048, 18.076], [-6.828, 8.731, 18.148], [-3.438, 5.504, 19.507], [1.915, 4.116, 19.857], [-8.773, 6.77, 19.877], [-4.192, 8.102, 19.876], [-2.676, 2.821, 19.51], [2.527, 1.399, 19.856], [-6.11, 6.05, 19.763], [-0.679, 4.837, 19.374], [0.582, -0.643, 19.834], [-5.49, 3.323, 20.739], [-0.206, 1.879, 21.257], [-6.747, 8.611, 21.492], [-4.576, 6.4, 22.108], [0.768, 5.665, 21.939], [-9.87, 7.8, 22.19], [-2.116, 4.623, 22.185], [3.131, 2.843, 22.53], [-7.632, 5.523, 22.611]]}, "structure_relaxed_in_r2scan": {"lattice_angstrom": [[4.007, 4.007, 0.0], [-12.022, 8.015, 0.0], [7.601, -2.995, 40.162]], "species": ["Au", "Au", "Au", "Au", "Au", "Au", "Au", "Au", "Au", "Au", "Au", "Au", "Au", "Au", "Ca", "Ca", "Ca", "Ca", "Se", "Se", "Se", "Se", "Se", "Zn", "Zn", "Zn", "Zn", "Zn", "Se", "Se", "Se", "Se", "Se", "Zn", "Zn", "Zn", "Zn", "Zn", "Se", "Se", "Se", "Se", "Se", "Zn", "Zn", "Zn", "Zn", "Zn", "Se", "Se", "Se", "Se", "Se", "Zn", "Zn", "Zn", "Zn", "Zn", "Se", "Se", "Se", "Se", "Se", "Zn", "Zn", "Zn", "Zn", "Zn", "Se", "Se", "Se", "Se", "Se", "Zn", "Zn", "Zn", "Zn", "Zn", "Se", "Se", "Se", "Se", "Se", "Zn", "Zn", "Zn", "Zn", "Zn", "Se", "Se", "Se", "Se", "Se", "Zn", "Zn", "Zn", "Zn", "Zn", "Se", "Se", "Se", "Se", "Se", "Ca", "Ca", "Ca", "Ca", "Ca", "Au", "Au", "Au", "Au", "Au", "Au", "Au", "Au", "Au", "Au", "Au", "Au", "Au", "Au", "Au", "Ca", "Ca", "Ca", "Au", "Au", "Au", "Au", "Au", "Au", "Au", "Au", "Au", "Au", "Au", "Au", "Au", "Au", "Au", "Ca", "Ca", "Ca"], "cartesian_positions_angstrom": [[-7.264, 6.46, -16.706], [-8.43, 10.723, -16.911], [-2.06, 5.319, -15.353], [-10.756, 9.886, -15.48], [-5.469, 8.423, -15.746], [-2.755, 7.94, -15.706], [-0.021, 7.324, -15.467], [-1.376, 2.685, -15.95], [-8.253, 8.714, -15.007], [-6.418, 10.892, -14.95], [0.539, 4.684, -14.648], [-4.788, 5.928, -14.666], [-7.777, 6.051, -14.063], [-8.858, 12.197, -14.63], [-1.847, 3.406, -12.965], [-10.174, 8.359, -12.526], [-6.049, 8.171, -12.668], [-1.94, 7.763, -12.769], [-0.062, 5.904, -11.469], [-4.042, 5.965, -11.499], [-0.003, 2.053, -11.252], [-7.95, 10.094, -11.368], [-7.998, 6.024, -11.368], [-2.062, 1.902, -9.954], [2.025, 2.189, -9.894], [-2.002, 5.943, -9.942], [-6.082, 10.035, -9.813], [-5.938, 5.984, -9.906], [-2.045, 3.965, -8.521], [-9.987, 8.082, -8.506], [-2.01, 7.98, -8.523], [-5.987, 7.989, -8.485], [1.998, 4.054, -8.392], [-0.063, 4.007, -7.082], [-11.976, 8.039, -7.071], [-4.016, 4.0, -7.093], [-8.008, 8.013, -7.08], [-3.985, 8.009, -7.074], [0.0, 2.016, -5.645], [-8.011, 6.008, -5.662], [-8.004, 10.024, -5.664], [-0.011, 6.012, -5.657], [-4.009, 6.003, -5.662], [-6.011, 10.018, -4.25], [-2.004, 6.011, -4.25], [-6.011, 6.011, -4.25], [2.004, 2.004, -4.25], [-2.004, 2.004, -4.25], [-10.018, 8.014, -2.834], [-2.004, 8.014, -2.834], [-6.011, 8.014, -2.834], [2.004, 4.007, -2.834], [-2.004, 4.007, -2.834], [-4.007, 8.014, -1.417], [0.0, 4.007, -1.417], [-4.007, 4.007, -1.417], [-8.014, 8.014, -1.417], [0.0, 0.0, -1.417], [-8.014, 6.011, 0.0], [0.0, 6.011, 0.0], [-4.007, 6.011, 0.0], [-8.014, 10.018, 0.0], [0.0, 2.004, 0.0], [-2.004, 6.011, 1.417], [2.004, 2.004, 1.417], [-2.004, 2.004, 1.417], [-6.011, 6.011, 1.417], [-6.011, 10.018, 1.417], [-2.004, 8.014, 2.834], [2.004, 4.007, 2.834], [-2.004, 4.007, 2.834], [-6.011, 8.014, 2.834], [-10.018, 8.014, 2.834], [0.0, 4.007, 4.25], [-8.014, 8.014, 4.25], [0.0, 0.0, 4.25], [-4.007, 4.007, 4.25], [-4.007, 8.014, 4.25], [0.01, 6.01, 5.672], [-8.012, 10.017, 5.668], [0.014, 2.005, 5.674], [-4.025, 6.014, 5.675], [-8.031, 6.01, 5.677], [-2.007, 6.013, 7.047], [-1.989, 1.969, 7.075], [-6.033, 6.049, 7.082], [-6.026, 10.017, 7.098], [-10.002, 10.015, 7.088], [-1.982, 4.006, 8.466], [-2.035, 8.019, 8.476], [-10.025, 8.015, 8.513], [2.081, 3.994, 8.515], [-6.09, 8.026, 8.537], [0.055, 3.919, 9.828], [-4.009, 4.005, 9.786], [-4.059, 8.085, 9.853], [-7.937, 11.998, 10.01], [-8.115, 8.051, 10.01], [0.002, 2.043, 11.447], [0.035, 5.98, 11.326], [-4.036, 6.019, 11.367], [-8.026, 5.976, 11.466], [-8.028, 10.031, 11.525], [1.996, 3.985, 12.814], [-5.945, 3.918, 12.5], [-2.031, 4.024, 12.466], [-6.07, 8.037, 12.733], [-9.954, 7.84, 13.819], [-3.936, 3.751, 14.892], [-7.945, 9.816, 15.115], [-0.507, 0.483, 15.33], [-6.652, 4.482, 15.197], [1.413, 2.506, 15.337], [-5.288, 9.195, 15.311], [-1.881, 5.826, 14.928], [-7.307, 7.178, 15.324], [-1.238, 3.107, 15.125], [-4.642, 6.614, 16.816], [0.976, 5.202, 16.825], [-9.943, 7.764, 17.113], [-7.72, 5.628, 17.588], [-2.536, 4.446, 17.211], [3.048, 2.9, 17.577], [-5.46, 3.421, 17.728], [-0.063, 2.044, 18.101], [-6.813, 8.708, 18.148], [-3.437, 5.472, 19.593], [1.912, 4.102, 19.836], [-8.782, 6.731, 19.951], [-4.166, 8.071, 19.856], [-2.73, 2.795, 19.418], [2.537, 1.373, 19.854], [-6.112, 6.043, 19.802], [-0.7, 4.808, 19.359], [0.585, -0.64, 19.869], [-5.465, 3.328, 20.683], [-0.209, 1.895, 21.26], [-6.732, 8.618, 21.357], [-4.584, 6.387, 22.11], [0.83, 5.674, 21.886], [-9.878, 7.826, 22.234], [-2.078, 4.638, 22.233], [3.133, 2.853, 22.519], [-7.618, 5.492, 22.611]]}}, {"contact_face": "(100)", "contact_strains_percent": [2.8, 2.8], "area_angstrom2": 64.2, "formula": "Au35Ca12Se36Zn32", "electron_barrier_eV": 0.6, "hole_barrier_eV": 1.69, "interface_energy_J_per_m2": -0.38, "k_mesh": [4, 4, 1], "largest_force_eV_per_angstrom": 0.062, "relaxation_settled": true, "thickest_mixed_layer_angstrom": 3.3, "contact_atoms": 47, "contact_atoms_over_3.6_angstrom_from_the_semiconductors": 33, "structure_from_the_learned_potential": {"lattice_angstrom": [[8.015, 0.0, 0.0], [0.0, 8.015, 0.0], [3.601, 1.958, 40.124]], "species": ["Au", "Au", "Au", "Au", "Au", "Au", "Ca", "Ca", "Au", "Au", "Zn", "Se", "Ca", "Se", "Se", "Se", "Zn", "Ca", "Zn", "Zn", "Se", "Se", "Se", "Se", "Zn", "Zn", "Zn", "Zn", "Se", "Se", "Se", "Se", "Zn", "Zn", "Zn", "Zn", "Se", "Se", "Se", "Se", "Zn", "Zn", "Zn", "Zn", "Se", "Se", "Se", "Se", "Zn", "Zn", "Zn", "Zn", "Se", "Se", "Se", "Se", "Zn", "Zn", "Zn", "Zn", "Se", "Se", "Se", "Se", "Zn", "Zn", "Zn", "Zn", "Se", "Se", "Se", "Se", "Zn", "Zn", "Zn", "Zn", "Se", "Se", "Se", "Se", "Ca", "Ca", "Ca", "Ca", "Au", "Au", "Au", "Au", "Au", "Au", "Au", "Au", "Au", "Au", "Au", "Au", "Au", "Ca", "Ca", "Au", "Au", "Au", "Au", "Au", "Au", "Au", "Au", "Au", "Au", "Ca", "Ca", "Au", "Au", "Au", "Au"], "cartesian_positions_angstrom": [[6.621, 1.607, -16.518], [2.335, 5.901, -16.228], [7.649, 6.809, -15.234], [3.317, 2.849, -15.195], [5.435, 4.784, -15.144], [1.42, 0.793, -15.091], [0.398, 3.748, -14.389], [4.208, 7.745, -14.05], [5.796, 2.289, -14.022], [3.077, 4.99, -13.66], [7.684, 0.692, -13.25], [6.769, 6.637, -12.158], [5.272, 4.257, -11.632], [2.976, 6.156, -11.47], [0.063, 2.414, -11.4], [4.098, 1.7, -11.285], [4.919, 7.464, -10.72], [0.472, 5.97, -9.89], [2.027, 2.012, -9.893], [6.222, 1.97, -9.748], [6.083, 4.141, -8.65], [1.974, 8.004, -8.516], [6.046, 7.912, -8.518], [2.042, 4.007, -8.5], [3.986, 0.022, -7.078], [4.068, 4.053, -7.135], [0.106, -0.004, -6.985], [0.055, 3.93, -7.097], [4.017, 6.027, -5.681], [4.026, 2.041, -5.699], [-0.0, 5.959, -5.674], [-0.023, 1.994, -5.643], [6.011, 2.004, -4.25], [6.011, 6.011, -4.25], [2.004, 2.004, -4.25], [2.004, 6.011, -4.25], [6.011, 4.007, -2.834], [6.011, 8.014, -2.834], [2.004, 4.007, -2.834], [2.004, 8.014, -2.834], [0.0, 8.014, -1.417], [0.0, 4.007, -1.417], [4.007, 8.014, -1.417], [4.007, 4.007, -1.417], [0.0, 2.004, 0.0], [0.0, 6.011, 0.0], [4.007, 2.004, 0.0], [4.007, 6.011, 0.0], [2.004, 6.011, 1.417], [2.004, 2.004, 1.417], [6.011, 6.011, 1.417], [6.011, 2.004, 1.417], [2.004, 8.014, 2.834], [2.004, 4.007, 2.834], [6.011, 8.014, 2.834], [6.011, 4.007, 2.834], [4.007, 4.007, 4.25], [4.007, 8.014, 4.25], [0.0, 4.007, 4.25], [0.0, 0.0, 4.25], [4.013, 6.012, 5.678], [4.007, 2.002, 5.689], [-0.009, 6.012, 5.675], [-0.004, 2.001, 5.685], [2.002, 6.05, 7.055], [6.012, 5.993, 7.088], [2.0, 1.971, 7.083], [6.012, 2.014, 7.093], [1.995, 4.026, 8.443], [6.011, 8.005, 8.51], [1.988, -0.014, 8.552], [6.024, 4.005, 8.556], [3.944, 3.997, 9.854], [4.037, -0.02, 9.904], [0.077, 4.011, 9.907], [7.964, 7.985, 9.946], [3.937, 2.014, 11.385], [0.077, 2.007, 11.425], [3.985, 5.976, 11.469], [8.008, 5.98, 11.499], [6.017, 3.685, 12.471], [2.006, 0.092, 12.614], [2.108, 4.133, 13.075], [5.872, 7.289, 13.435], [7.581, 4.791, 14.808], [4.11, 1.611, 14.784], [0.355, 7.422, 15.04], [4.715, 4.519, 15.097], [6.781, 2.075, 15.123], [1.434, 1.91, 15.222], [3.296, 6.877, 15.235], [2.054, 4.387, 16.2], [5.949, 7.663, 16.572], [1.241, 6.752, 17.566], [5.017, 2.768, 17.297], [6.834, 4.754, 17.426], [3.017, 0.742, 17.329], [0.006, 1.721, 18.21], [4.052, 5.747, 18.297], [7.064, 6.795, 19.243], [3.018, 2.755, 19.189], [0.897, 4.616, 19.228], [5.056, 0.787, 19.224], [1.961, 7.743, 20.234], [6.056, 3.704, 20.137], [4.999, 6.766, 21.115], [1.023, 2.626, 21.112], [2.963, 4.781, 21.061], [7.021, 0.714, 21.213], [4.049, 1.694, 22.01], [-0.012, 5.727, 22.081], [2.979, 6.746, 22.992], [7.06, 2.733, 23.117], [5.03, 4.641, 22.875], [1.011, 0.751, 23.154]]}, "structure_relaxed_in_r2scan": {"lattice_angstrom": [[8.015, 0.0, 0.0], [0.0, 8.015, 0.0], [3.501, 2.03, 40.049]], "species": ["Au", "Au", "Au", "Au", "Au", "Au", "Ca", "Ca", "Au", "Au", "Zn", "Se", "Ca", "Se", "Se", "Se", "Zn", "Ca", "Zn", "Zn", "Se", "Se", "Se", "Se", "Zn", "Zn", "Zn", "Zn", "Se", "Se", "Se", "Se", "Zn", "Zn", "Zn", "Zn", "Se", "Se", "Se", "Se", "Zn", "Zn", "Zn", "Zn", "Se", "Se", "Se", "Se", "Zn", "Zn", "Zn", "Zn", "Se", "Se", "Se", "Se", "Zn", "Zn", "Zn", "Zn", "Se", "Se", "Se", "Se", "Zn", "Zn", "Zn", "Zn", "Se", "Se", "Se", "Se", "Zn", "Zn", "Zn", "Zn", "Se", "Se", "Se", "Se", "Ca", "Ca", "Ca", "Ca", "Au", "Au", "Au", "Au", "Au", "Au", "Au", "Au", "Au", "Au", "Au", "Au", "Au", "Ca", "Ca", "Au", "Au", "Au", "Au", "Au", "Au", "Au", "Au", "Au", "Au", "Ca", "Ca", "Au", "Au", "Au", "Au"], "cartesian_positions_angstrom": [[6.754, 1.503, -16.489], [2.246, 5.838, -16.236], [7.75, 6.783, -15.251], [3.283, 2.926, -15.252], [5.486, 4.813, -15.101], [1.451, 0.828, -15.098], [0.398, 3.682, -14.394], [4.232, 7.761, -13.989], [5.766, 2.305, -14.045], [3.035, 5.034, -13.685], [7.663, 0.722, -13.29], [6.797, 6.666, -12.172], [5.279, 4.261, -11.691], [3.032, 6.162, -11.453], [0.065, 2.428, -11.4], [4.104, 1.71, -11.274], [4.962, 7.47, -10.718], [0.541, 5.939, -9.941], [2.025, 2.003, -9.9], [6.221, 1.995, -9.751], [6.08, 4.158, -8.638], [1.96, 8.003, -8.504], [6.035, 7.939, -8.503], [2.046, 3.989, -8.48], [3.975, 0.029, -7.09], [4.079, 4.056, -7.135], [0.085, -0.004, -6.994], [0.042, 3.932, -7.107], [4.015, 6.032, -5.677], [4.022, 2.041, -5.691], [-0.002, 5.962, -5.67], [-0.021, 1.996, -5.642], [6.011, 2.004, -4.25], [6.011, 6.011, -4.25], [2.004, 2.004, -4.25], [2.004, 6.011, -4.25], [6.011, 4.007, -2.834], [6.011, 8.014, -2.834], [2.004, 4.007, -2.834], [2.004, 8.014, -2.834], [0.0, 8.014, -1.417], [0.0, 4.007, -1.417], [4.007, 8.014, -1.417], [4.007, 4.007, -1.417], [0.0, 2.004, 0.0], [0.0, 6.011, 0.0], [4.007, 2.004, 0.0], [4.007, 6.011, 0.0], [2.004, 6.011, 1.417], [2.004, 2.004, 1.417], [6.011, 6.011, 1.417], [6.011, 2.004, 1.417], [2.004, 8.014, 2.834], [2.004, 4.007, 2.834], [6.011, 8.014, 2.834], [6.011, 4.007, 2.834], [4.007, 4.007, 4.25], [4.007, 8.014, 4.25], [0.0, 4.007, 4.25], [0.0, 0.0, 4.25], [4.017, 6.012, 5.669], [4.01, 2.003, 5.683], [-0.01, 6.013, 5.665], [-0.005, 2.002, 5.679], [2.002, 6.046, 7.061], [6.013, 5.993, 7.1], [2.001, 1.974, 7.098], [6.011, 2.021, 7.112], [1.998, 4.03, 8.45], [6.013, 8.005, 8.508], [1.991, -0.019, 8.538], [6.028, 4.015, 8.557], [3.946, 4.015, 9.884], [4.039, -0.027, 9.922], [0.084, 4.028, 9.943], [7.964, 7.97, 9.965], [3.927, 2.013, 11.357], [0.095, 2.001, 11.388], [3.988, 5.989, 11.469], [8.015, 5.99, 11.504], [6.026, 3.527, 12.578], [1.996, 0.134, 12.683], [2.145, 4.196, 13.202], [5.856, 7.124, 13.547], [7.667, 4.63, 14.839], [4.122, 1.574, 14.693], [0.349, 7.332, 15.058], [4.673, 4.454, 15.128], [6.783, 1.944, 15.115], [1.462, 1.885, 15.203], [3.269, 6.808, 15.301], [2.048, 4.285, 16.42], [5.952, 7.695, 16.606], [1.336, 6.794, 17.617], [5.158, 2.833, 17.35], [6.719, 5.037, 17.392], [3.109, 0.788, 17.275], [0.086, 1.766, 18.017], [4.035, 5.792, 18.326], [7.139, 6.975, 19.25], [2.997, 2.824, 19.094], [0.794, 4.596, 19.139], [5.073, 0.845, 19.216], [1.858, 7.736, 20.292], [6.165, 3.66, 20.042], [4.959, 6.793, 21.061], [0.952, 2.647, 21.029], [2.841, 4.793, 21.045], [6.945, 0.705, 21.339], [3.993, 1.711, 21.892], [-0.021, 5.722, 22.017], [2.948, 6.748, 22.933], [7.092, 2.742, 23.159], [5.095, 4.516, 22.565], [1.08, 0.803, 23.057]]}}], "notes_on_the_results": {"notes": ["in cells 1 and 2 the two interfaces together are rich in the semiconductor's anions, as the search could choose among a face's endings and add atoms; a real contact with fewer to draw on could have another barrier", "at electron barriers under 0.22 eV the Fermi level is inside r²SCAN's own conduction band, whose electrons may hold the barrier up", "in 1 of its 2 cells the two crystals have mixed, so the interface isn't abrupt: the barrier there is that of the mixed layer found, and not of the contact's own crystal and face, and the interface energy includes the heat of that reaction, as far as this thin cell and short search let it go", "the search could add or remove atoms at the chemical potentials given, as if from a reservoir, and the interface energy includes what that gained; had the two crystals been their only source, with pure elements left over, the same cells would give 0.87 J/m², or less if those elements reacted in turn", "the calculated gap is 0.2 to 0.4 eV narrower than the measured one"]}, "run_times": ["structure search with the learned potential PET-MAD, 2 runs (115 to 144 atoms): 610 to 687 s each on 16 vCPUs (AMD EPYC).", "r²SCAN relaxation in our DFT code, 2 runs (115 to 144 atoms): 221 to 340 s each on 16 vCPUs (AMD EPYC).", "r²SCAN single point in our DFT code (144 atoms): 601 s on 60 vCPUs (Intel Xeon).", "r²SCAN single point in our DFT code (115 atoms): 189 s on 16 vCPUs (AMD EPYC)."]}